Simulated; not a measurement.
{"material": "amorphous SiO₂/largely crystalline HfO₂ with an oxide layer of 75% Sr and 25% Ga", "family": "dipole layers between amorphous silica and largely crystalline hafnia", "design": {"dopant": "Sr", "codopant": "Ga", "share": 25}, "added_cations_1e14_per_cm2": {"Ga": 1.81, "Sr": 5.44}, "method": "Learned potentials made this structure. NEP89 quenched the two films, and PET-MAD relaxed them, and then, with every mass set to 25 u, melted the middle of the stack at 5000 K, held it at 3200 K for 4.5 ps, cooled it to 1400 K in 9 ps and then to 100 K, and relaxed it. r²SCAN at 500 eV (PAW, Γ point, dipole correction) then relaxed it for up to 12 steps, towards 0.12 eV/Å. Atoms tagged 0 stayed where the potentials put them, and those tagged 2 moved as one body. The undoped stacks' and crystalline oxides' values were calculated beforehand in the DFT code, with the same PAW files. A threshold shift is the vacuum step of a blank, which is the same stack with a layer of HfO₂, less this stack's.", "check_against_measurements": "This method missed its check: for six elements, differences between mean shifts were 0.32 V off, where 0.25 was allowed and predicting no change gives 0.44. That supports a large change's direction, and not its size. The other quantities are unchecked. No measured shift was compared for Ga. Measured with Sr alone, in other stacks: the most negative of five caps of unknown dose (Kirsch et al., Applied Physics Letters, 2008), whose shifts were 0.25 to 0.6 V in size (Sivasubramani et al., VLSI Symposium 2007).", "limits": "There is no silicon channel, gate metal or fixed charge, and the layer was put at the interface by hand. The potentials have no explicit long-range electrostatics. PET-MAD's energies favour large dipoles more than r²SCAN's do, so it probably exaggerates differences between layers. The slab's free faces can set its gap. The melt's height is fixed by an assumed volume for each oxide, which the added thickness mostly repeats.", "note": "This is one small glass. Its step scatters from glass to glass by 0.6 to 1.2 V, depending on the layer, so only the mean of many is a prediction. A state's shares are as the DFT code divides it among the atoms, and another division would give other shares.", "zero_of_the_shifts": "The blank only adds HfO₂ to HfO₂, which should shift nothing, yet its vacuum step lies 0.26 ± 0.05 V from that of the stack with no layer, for an unknown cause. So the zero of these shifts is unsure by about that much, and those from the blank were mostly more negative than the measured ones.", "threshold_shift_of_all_cells_V": {"mean": -0.777, "standard_error": 0.074, "cells": 128, "mean_from_the_stack_with_no_layer": -0.512}, "r2SCAN": {"vacuum_step_hafnia_less_silica_eV": -1.103, "slab_gap_eV": 3.664, "highest_filled_state_shares": {"O": 0.95, "Si": 0.03, "Hf": 0.0, "Sr": 0.02, "Ga": 0.01}, "lowest_empty_state_shares": {"O": 0.39, "Si": 0.0, "Hf": 0.6, "Sr": 0.01, "Ga": 0.0}, "threshold_shift_V": -0.292, "largest_force_left_eV_per_angstrom": 0.107, "dopants": {"Ga": {"effective_coordination_number": 4.4, "oxygen_bond_angstrom": 1.893, "share_of_its_oxygens_on_Si": 0.44, "share_of_its_oxygens_on_Hf": 0.56}, "Sr": {"effective_coordination_number": 5.43, "oxygen_bond_angstrom": 2.542, "share_of_its_oxygens_on_Si": 0.59, "share_of_its_oxygens_on_Hf": 0.59}}, "Si_O_Si_bridges": 40, "oxygens_on_one_Si": 16, "O_O_bonds": 0}, "structure_from_the_learned_potentials": {"cell_angstrom": [10.5, 10.5, 29.0], "elements": "O O Si O Si O O O O O Si Si O O O O O O O Si O O Si O O O O O Si O O O O Si O Si O Si O O Si O O O Si O O O Si O Si Si Si Si Si O O O O O O O O O Si Si Si Si O Si O Si O O O Hf O O O O O O O Hf Hf O O O O O Hf Hf O O O O O O Hf Hf O O Hf O Hf O O Hf Hf O Hf Hf O O Hf O Hf O O Hf O O O O O O Hf O Hf O O Hf O O O Hf O Hf Hf O O Hf Hf O Sr O O O O Sr Sr O O Sr Ga O Sr Ga O O Sr", "tags": "11101100100001111100010011001010101110101001101101000000001100000111111121221212111222211121221111211111122112211222122221212222112211121122211211111111111111111", "positions_angstrom": [[2.298, 3.493, 12.101], [10.196, 4.644, 9.542], [1.216, 0.683, 9.321], [2.556, 7.418, 8.769], [1.668, 1.963, 12.134], [2.823, 1.106, 12.86], [2.048, 0.667, 7.942], [3.734, 3.728, 6.009], [1.296, 9.639, 9.875], [0.396, 8.59, 7.725], [4.088, 7.032, 8.419], [5.14, 9.681, 6.89], [4.251, 5.845, 7.332], [0.259, 1.932, 12.873], [4.842, 7.912, 12.068], [8.602, 2.112, 10.847], [0.364, 7.252, 10.006], [0.681, 5.504, 11.766], [7.866, 5.01, 7.62], [4.957, 4.532, 6.693], [5.914, 10.472, 8.092], [8.238, 10.454, 9.4], [1.022, 4.642, 8.583], [4.654, 8.32, 7.629], [2.986, 9.311, 14.083], [6.276, 9.133, 10.319], [7.579, 8.41, 7.92], [7.849, 2.363, 8.359], [8.254, 2.712, 16.503], [9.134, 9.117, 5.848], [7.237, 1.551, 15.922], [1.551, 3.405, 7.671], [7.061, 4.066, 10.054], [1.189, 8.236, 9.073], [5.138, 10.322, 12.616], [10.078, 5.951, 10.545], [7.385, 8.864, 12.706], [7.139, 3.821, 8.439], [3.333, 5.855, 11.849], [9.204, 5.132, 5.477], [2.157, 4.86, 11.31], [6.347, 9.361, 5.814], [3.873, 10.435, 6.217], [2.219, 4.841, 9.684], [5.97, 9.082, 11.941], [7.524, 7.031, 5.733], [6.034, 5.644, 12.116], [0.843, 7.814, 15.711], [2.306, 0.413, 6.359], [10.282, 1.315, 8.911], [7.704, 5.474, 6.071], [7.001, 9.549, 8.915], [0.225, 5.644, 5.864], [2.143, 3.384, 6.129], [7.676, 8.526, 6.295], [5.615, 3.677, 7.91], [6.231, 4.824, 5.665], [2.024, 1.841, 5.625], [4.848, 6.565, 9.778], [8.134, 2.849, 18.18], [0.423, 7.21, 5.408], [0.58, 5.734, 7.458], [1.295, 9.807, 5.693], [1.266, 4.502, 5.3], [0.193, 8.676, 6.133], [4.827, 6.447, 11.407], [7.552, 3.301, 11.424], [8.75, 1.475, 9.358], [8.425, 4.298, 12.393], [3.85, 0.124, 13.602], [1.741, 1.576, 10.539], [2.795, 5.426, 15.965], [9.221, 6.777, 21.866], [1.887, 8.468, 18.042], [7.472, 9.53, 23.639], [5.724, 8.241, 23.259], [6.622, 9.447, 17.706], [2.226, 4.257, 21.676], [2.117, 5.588, 17.529], [3.975, 1.847, 23.698], [10.027, 7.8, 19.031], [7.484, 0.567, 20.013], [5.765, 6.49, 17.634], [9.228, 2.998, 23.264], [0.473, 0.413, 22.165], [5.729, 4.249, 21.679], [0.477, 1.847, 23.693], [9.774, 5.245, 17.583], [4.262, 9.242, 16.683], [8.622, 6.471, 10.823], [9.222, 8.242, 23.258], [9.25, 4.565, 19.312], [3.969, 9.531, 23.633], [7.473, 7.089, 23.686], [3.833, 0.319, 20.046], [3.904, 4.263, 15.905], [4.061, 5.559, 20.02], [7.372, 5.408, 19.937], [7.473, 5.658, 22.159], [5.381, 7.542, 16.035], [7.057, 8.244, 19.785], [0.497, 5.449, 20.01], [5.686, 9.978, 19.438], [0.631, 0.203, 19.987], [2.386, 9.494, 19.653], [3.97, 7.091, 23.685], [3.973, 4.286, 23.631], [9.415, 1.227, 19.433], [0.306, 6.933, 17.457], [0.469, 9.532, 23.63], [3.972, 5.66, 22.159], [8.169, 8.13, 14.699], [9.352, 0.01, 17.827], [7.477, 1.845, 23.7], [3.974, 0.413, 22.171], [0.475, 4.288, 23.627], [5.714, 6.785, 19.534], [5.727, 9.5, 21.681], [2.224, 6.78, 21.861], [5.728, 2.995, 23.266], [2.226, 1.527, 21.877], [6.434, 9.142, 15.201], [5.723, 6.774, 21.869], [8.789, 7.763, 16.676], [2.221, 9.503, 21.675], [9.226, 4.252, 21.676], [2.226, 2.999, 23.262], [5.726, 1.524, 21.884], [2.385, 9.041, 16.076], [9.299, 9.863, 14.789], [9.224, 1.528, 21.88], [7.475, 0.41, 22.172], [3.488, 6.902, 15.588], [5.245, 1.072, 18.049], [6.606, 6.641, 14.762], [2.222, 8.243, 23.255], [4.33, 8.374, 19.545], [5.798, 0.231, 16.308], [0.472, 5.662, 22.154], [7.478, 4.286, 23.634], [9.217, 9.503, 21.679], [8.45, 8.73, 18.374], [2.344, 4.684, 19.451], [0.474, 7.092, 23.681], [10.069, 4.087, 14.26], [6.593, 2.53, 12.432], [1.584, 5.213, 14.926], [4.393, 0.926, 14.941], [9.155, 6.747, 13.614], [5.612, 3.072, 19.42], [8.388, 0.803, 13.05], [7.962, 3.997, 15.613], [1.434, 0.27, 16.297], [1.43, 7.245, 13.467], [10.106, 0.35, 16.095], [3.148, 3.092, 18.864], [2.934, 2.183, 16.696], [7.858, 6.096, 12.428], [9.765, 2.171, 16.06], [10.377, 2.9, 19.453], [5.931, 4.09, 14.326]]}, "structure_after_r2SCAN": {"cell_angstrom": [10.5, 10.5, 29.0], "elements": "O O Si O Si O O O O O Si Si O O O O O O O Si O O Si O O O O O Si O O O O Si O Si O Si O O Si O O O Si O O O Si O Si Si Si Si Si O O O O O O O O O Si Si Si Si O Si O Si O O O Hf O O O O O O O Hf Hf O O O O O Hf Hf O O O O O O Hf Hf O O Hf O Hf O O Hf Hf O Hf Hf O O Hf O Hf O O Hf O O O O O O Hf O Hf O O Hf O O O Hf O Hf Hf O O Hf Hf O Sr O O O O Sr Sr O O Sr Ga O Sr Ga O O Sr", "tags": "11101100100001111100010011001010101110101001101101000000001100000111111121221212111222211121221111211111122112211222122221212222112211121122211211111111111111111", "positions_angstrom": [[2.471, 3.53, 12.005], [10.186, 4.65, 9.525], [1.215, 0.678, 9.308], [2.556, 7.418, 8.769], [1.78, 2.035, 12.067], [2.952, 1.159, 12.743], [2.048, 0.667, 7.942], [3.734, 3.728, 6.009], [1.308, 9.64, 9.883], [0.396, 8.59, 7.725], [4.088, 7.032, 8.419], [5.14, 9.681, 6.89], [4.251, 5.845, 7.332], [0.404, 2.032, 12.859], [5.108, 7.815, 12.151], [8.72, 2.192, 10.8], [0.334, 7.266, 10.024], [0.689, 5.444, 11.719], [7.866, 5.01, 7.62], [4.957, 4.532, 6.693], [5.914, 10.472, 8.092], [8.195, 10.483, 9.454], [1.022, 4.642, 8.583], [4.654, 8.32, 7.629], [3.097, 9.307, 13.843], [6.275, 9.034, 10.254], [7.579, 8.41, 7.92], [7.849, 2.363, 8.359], [8.428, 2.567, 16.27], [9.134, 9.117, 5.848], [7.515, 1.352, 15.624], [1.551, 3.405, 7.671], [7.096, 4.086, 10.032], [1.189, 8.236, 9.073], [5.237, 10.298, 12.451], [10.048, 5.941, 10.555], [7.603, 8.993, 12.553], [7.139, 3.821, 8.439], [3.285, 6.003, 11.78], [9.204, 5.132, 5.477], [2.193, 4.902, 11.264], [6.347, 9.361, 5.814], [3.873, 10.435, 6.217], [2.237, 4.868, 9.643], [6.131, 9.058, 11.879], [7.524, 7.031, 5.733], [5.95, 5.422, 12.017], [1.028, 7.794, 15.465], [2.306, 0.413, 6.359], [10.273, 1.253, 8.857], [7.704, 5.474, 6.071], [7.001, 9.549, 8.915], [0.225, 5.644, 5.864], [2.143, 3.384, 6.129], [7.676, 8.526, 6.295], [5.615, 3.677, 7.91], [6.231, 4.824, 5.665], [2.024, 1.841, 5.625], [4.858, 6.594, 9.771], [8.326, 2.692, 17.944], [0.423, 7.21, 5.408], [0.58, 5.734, 7.458], [1.295, 9.807, 5.693], [1.266, 4.502, 5.3], [0.193, 8.676, 6.133], [4.862, 6.41, 11.393], [7.559, 3.28, 11.368], [8.764, 1.481, 9.343], [8.333, 4.223, 12.467], [3.968, 0.124, 13.418], [1.737, 1.616, 10.486], [2.955, 5.388, 15.65], [9.442, 6.606, 21.531], [2.139, 8.296, 17.762], [7.693, 9.358, 23.304], [5.945, 8.07, 22.925], [6.892, 9.379, 17.439], [2.447, 4.086, 21.341], [2.309, 5.495, 17.224], [4.197, 1.676, 23.363], [10.263, 7.711, 18.771], [7.757, 0.341, 19.694], [5.988, 6.405, 17.249], [9.449, 2.827, 22.929], [0.694, 0.242, 21.83], [5.951, 4.078, 21.344], [0.698, 1.676, 23.358], [9.966, 5.145, 17.244], [4.543, 9.062, 16.371], [8.59, 6.393, 10.927], [9.443, 8.07, 22.923], [9.456, 4.444, 18.968], [4.19, 9.36, 23.299], [7.694, 6.918, 23.351], [4.05, 0.184, 19.726], [4.064, 4.23, 15.584], [4.285, 5.383, 19.673], [7.572, 5.253, 19.591], [7.694, 5.487, 21.825], [5.606, 7.389, 15.617], [7.257, 8.072, 19.476], [0.697, 5.331, 19.677], [5.91, 9.831, 19.142], [0.857, 0.081, 19.672], [2.6, 9.384, 19.334], [4.192, 6.92, 23.351], [4.194, 4.115, 23.296], [9.659, 1.145, 19.156], [0.499, 6.851, 17.182], [0.69, 9.361, 23.295], [4.193, 5.489, 21.825], [8.507, 8.183, 14.484], [9.602, -0.055, 17.548], [7.699, 1.674, 23.366], [4.195, 0.242, 21.837], [0.696, 4.117, 23.292], [5.916, 6.641, 19.167], [5.948, 9.328, 21.346], [2.445, 6.608, 21.527], [5.949, 2.824, 22.931], [2.447, 1.356, 21.542], [6.689, 9.007, 14.972], [5.944, 6.602, 21.534], [9.019, 7.732, 16.447], [2.442, 9.332, 21.341], [9.447, 4.081, 21.341], [2.448, 2.828, 22.927], [5.948, 1.353, 21.549], [2.622, 8.93, 15.838], [9.642, 9.847, 14.516], [9.445, 1.357, 21.545], [7.696, 0.239, 21.838], [3.664, 6.85, 15.278], [5.493, 0.958, 17.78], [6.895, 6.526, 14.282], [2.444, 8.072, 22.92], [4.551, 8.234, 19.224], [6.001, 0.112, 16.061], [0.694, 5.491, 21.819], [7.699, 4.114, 23.299], [9.439, 9.332, 21.344], [8.688, 8.683, 18.173], [2.533, 4.546, 19.121], [0.695, 6.921, 23.347], [10.136, 4.192, 14.168], [6.6, 2.375, 12.254], [1.725, 5.209, 14.648], [4.554, 0.881, 14.764], [9.402, 6.735, 13.489], [5.778, 2.991, 19.062], [8.56, 0.886, 12.97], [8.005, 3.866, 15.47], [1.687, 0.171, 16.122], [1.446, 7.337, 13.193], [10.379, 0.324, 15.864], [3.322, 2.972, 18.486], [2.986, 2.191, 16.299], [7.786, 6.033, 12.563], [9.978, 2.137, 15.842], [10.638, 2.806, 19.098], [6.0, 3.861, 14.099]]}, "run_times": ["melt and quench of 2 cells with the learned potential PET-MAD, 64 runs (161 atoms): 2,079 to 7,228 s each on 4 vCPUs (AMD EPYC, Intel Xeon).", "r²SCAN relaxation, 128 runs (161 atoms): 100 to 903 s each on 16 vCPUs (AMD EPYC, Intel Xeon).", "HSE06 single point, 4 runs (161 atoms): 386 to 603 s each on 16 vCPUs (AMD EPYC)."]}